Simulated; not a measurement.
{"formula": "FeSe2", "space_group": "Pnnm", "property": "relaxed structure and ground state", "method": {"name": "B3LYP", "program": "dft", "in_general": "The crystal is relaxed with density functional theory in a plane-wave PAW code, using B3LYP, a hybrid functional that was fitted to molecules, with a fifth of exact exchange, with spin. DFT starts from a learned potential's guess (PET-MAD or PET-OMat) where that lies near the starting structure, and from the starting structure too where the guess goes far. A few collinear magnetic orders are tried wherever a moment survives, and the relaxation keeps the starting symmetry unless such an order lowers it. All this is at 0 K, for perfectly ordered crystals, without zero-point energy, spin–orbit coupling, a Hubbard U or long-range dispersion forces. Here r²SCAN relaxes each crystal first and searches its magnetic orders. B3LYP then relaxes it again on a coarser k-mesh, and its energy is corrected to the usual mesh by the change that r²SCAN shows between the two. In HSE06, where we tested it, that leaves an error of about 2 meV per atom in an insulator, and up to 20 in a metal. Where both functionals give a crystal no moments and a gap of over 0.15 eV, and r²SCAN shows that the coarser mesh displaces its structure, that is corrected in the same way.", "caveats": ["If this gap lies between the filled and the empty d levels of Fe, a hybrid may overstate it, since in pyrite HSE06 sets such levels over 1 eV farther apart than GW does (Zhang and Jiang, 2021, Front. Chem. 9, 747972)."]}, "structure": {"cell": {"a": 4.857, "b": 5.909, "c": 3.694}, "sites": [["Fe", "2a", 0, 0, 0], ["Se", "4g", 0.2031, 0.3768, 0]], "relaxed_in": "B3LYP", "starting_structure": "a measured one from the Crystallography Open Database", "before_relaxation": {"space_group": "Pnnm", "cell": {"a": 4.788, "b": 5.778, "c": 3.582}, "sites": [["Fe", "2a", 0, 0, 0], ["Se", "4g", 0.2148, 0.3692, 0]]}}, "values": {"volume_Å3_per_atom": 17.67, "density_g_per_cm3": 6.7, "formation_energy_eV_per_atom": -0.213, "band_gap_eV": 2.38, "least_direct_gap_eV": 2.81, "magnetic_order": "none"}, "measured": ["Measured at 198 K: a = 4.788 Å, b = 5.778 Å and c = 3.582 Å (Lavina et al., Crystals, 2018; COD 9017436). The relaxed volume is 7.0% larger. In the measured cell, the relaxed fractional coordinates put every atom within 0.08 Å of its measured place."], "notes_on_the_results": {"notes": ["Relaxed FeSe₂: space group Pnnm, 6 atoms in the primitive cell, 17.67 Å³ per atom, 6.70 g/cm³", "Neighbours: Fe has 6 Se (2 at 2.44 and 4 at 2.45 Å) [FeSe₆ octahedron, angles 82 to 98°]. Se has 3 Fe (1 at 2.44 and 2 at 2.45 Å) and 1 Se at 2.45 Å. The shortest Fe–Fe distance is 3.69 Å.", "Formation energy: −0.213 eV per atom, from ferromagnetic bcc Fe (space group Im-3m) and trigonal Se (space group P3_121).", "Magnetism: no moments. No lower state with moments came from a search in r²SCAN, or from a start with high spins in B3LYP.", "r²SCAN had relaxed the crystal to 16.45 Å³ per atom.", "Band gap (B3LYP): 2.38 eV, indirect, from a point near k = (0.4, 0, 0) to a point near k = (0, 0.4, 0). The least direct gap is 2.81 eV, at a point near k = (0.4, 0, 0). If this gap lies between the filled and the empty d levels of Fe, a hybrid may overstate it, since in pyrite HSE06 sets such levels over 1 eV farther apart than GW does (Zhang and Jiang, 2021, Front. Chem. 9, 747972). On this structure r²SCAN's gap is 0.82 eV, from a point near k = (0.4, 0, 0) to the zone-boundary point k = (0, 0.5, 0.5), and its least direct gap is 1.30 eV. Here k is in the reciprocal axes of the conventional cell."]}, "run_times": {"this_calculation": ["r²SCAN single point, 13 runs: from 3 s (6 atoms, 120 k-points, light settings) to 18 s (12 atoms, 144 k-points, spin-polarised, light settings) on 4 vCPUs (AMD EPYC), summing to 1.9 min.", "r²SCAN single point, 3 runs (spin-polarised): from 5 s (12 atoms, 150 k-points, light settings) to 9 s (6 atoms, 756 k-points) on 16 vCPUs (AMD EPYC), summing to 21 s.", "r²SCAN relaxation (6 atoms, 200 k-points, 6 steps): 7 s on 4 vCPUs (AMD EPYC).", "r²SCAN relaxation (6 atoms, 320 k-points, spin-polarised, 7 steps): 21 s on 16 vCPUs (AMD EPYC).", "B3LYP single point, 3 runs (6 atoms): from 7 s (72 k-points) to 20 s (180 k-points) on 16 vCPUs (AMD EPYC), summing to 39 s.", "B3LYP single point, 2 runs (6 atoms, 72 k-points): 20 s and 2.0 min (spin-polarised) on 16 vCPUs.", "PBEsol+U single point, 6 runs (6 atoms, 36 k-points, spin-polarised): 3 to 6 s each on 4 vCPUs (AMD EPYC), summing to 26 s.", "PBEsol+U search for the lowest filling of the orbitals (6 atoms, 36 k-points, spin-polarised, light settings): 40 s on 4 vCPUs (AMD EPYC).", "B3LYP relaxation (6 atoms, 72 k-points, 6 steps): 20 s on 16 vCPUs (AMD EPYC).", "r²SCAN single point with band energies, 4 runs (6 atoms, 210 k-points): from 5 s (bands at 15 k-points) to 15 s (bands at 213 k-points) on 4 vCPUs, summing to 38 s.", "B3LYP single point with band energies (6 atoms, 180 k-points, bands at 10 k-points): 16 s on 16 vCPUs (AMD EPYC).", "Together these used 84 vCPU-minutes."]}}